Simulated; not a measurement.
{"formula": "Ca2Pd5Au4", "space_group": "Fmmm", "property": "Bader charges", "method": {"name": "r²SCAN, with Bader's analysis of the density", "program": "our DFT code", "known_error": "In our tests on over 100 crystals, our DFT code's and VASP's mean charges of an element differed by 0.01 e in the median, and by about 0.3 e at most, in perchlorates, where our DFT code's match a calculation with all the electrons."}, "notes": ["Sites are numbered by element in the order of the structure's list, and are given only where an element's atoms differ by 0.05 e or more.", "A Bader charge is not an oxidation state: in a salt it's usually smaller, and in an alloy it also counts how the atoms share the space.", "Our own script averages the atoms' charges, and gives any maximum of the density on a bond between two like atoms of a non-metal or metalloid to those atoms.", "Electrons between the atoms, as in an electride, count as an atom's unless the density has a maximum there.", "The values leave out spin–orbit coupling."], "structure": {"cell": {"a": 5.463, "b": 9.123, "c": 17.69}, "sites": [["Ca", "8i", 0, 0, 0.374], ["Pd", "4a", 0, 0, 0], ["Pd", "8e", 0.25, 0.25, 0], ["Pd", "8f", 0.25, 0.25, 0.25], ["Au", "16m", 0, 0.1629, 0.1282]], "relaxed_in": "r²SCAN", "starting_structure": "a calculated one from the Alexandria database"}, "values": {"mean_charges_e": {"Ca": 1.51, "Pd": -0.23, "Au": -0.47}, "charges_of_unlike_sites_e": {"Pd1": -0.2, "Pd2": -0.21, "Pd3": -0.27}, "mean_basin_volumes_Å3": {"Ca": 14.2, "Pd": 20.5, "Au": 22.3}}, "ground_state": {"method": "r²SCAN", "program": "our DFT code", "energy_above_hull_meV_per_atom": 96, "magnetic_order": "none"}, "run_times": {"this_property": ["Our DFT code, r²SCAN single point with Bader charges (11 atoms, 384 k-points): 77 s on 4 vCPUs (Intel Xeon)."]}}